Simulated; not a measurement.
{"formula": "TiNb4Ir5", "space_group": "P4/mmm", "property": "Mössbauer parameters", "of": {"nucleus": "193Ir"}, "method": {"name": "r²SCAN", "program": "dft", "known_error": "These runs use's own PAW data, which differ from the ground state's."}, "notes": ["Spin–orbit coupling is left out, which can move the gradients at and beside Ir. In our tests it moved some heavy elements' by next to nothing, and Bi's in Bi₂Se₃ by over half."], "caution": "Some of these results are doubtful; see the notes after them.", "values": {"sites": {"Ir1": {"isomer_shift_mm_per_s": 1.09, "quadrupole_splitting_mm_per_s": 1.1, "Vzz_1e21_V_per_m2": 7.14, "asymmetry": 0, "Vzz_axis": "along c"}, "Ir2": {"isomer_shift_mm_per_s": 1.27, "quadrupole_splitting_mm_per_s": 1.33, "Vzz_1e21_V_per_m2": 8.65, "asymmetry": 0, "Vzz_axis": "along c"}, "Ir3": {"isomer_shift_mm_per_s": 1.08, "quadrupole_splitting_mm_per_s": 0.47}}, "mean_isomer_shift_mm_per_s": 1.16}, "structure": {"cell": {"a": 2.882, "c": 18.844}, "sites": [["Ti", "1a", 0, 0, 0], ["Nb", "2g", 0, 0, 0.1943], ["Nb", "2g", 0, 0, 0.398], ["Ir", "1d", 0.5, 0.5, 0.5], ["Ir", "2h", 0.5, 0.5, 0.0884], ["Ir", "2h", 0.5, 0.5, 0.2962]], "relaxed_in": "r²SCAN", "starting_structure": "a calculated one from the Alexandria database"}, "ground_state": {"method": "r²SCAN", "program": "dft", "energy_above_hull_meV_per_atom": 5, "magnetic_order": "none"}, "notes_on_the_results": {"notes": ["The parameters are for atoms at rest. Velocities are for the γ ray of 73 keV. The splitting has the sign of eQVzz, for the ground level's tabulated quadrupole moment Q of +751 mb (Stone, IAEA, INDC(NDS)-0833, 2021). A site's number counts its element's sites in the structure's order.", "At Ir1, a coarser mesh of k-points changes the quadrupole splitting by 0.06 mm/s.", "At Ir3, a coarser mesh of k-points changes the quadrupole splitting by 0.12 mm/s.", "So its gradient, in 10²¹ V/m², isn't given as a value: Vzz = +3.05 along c and η = 0.", "By Löwdin's projections in the DFT code, Ir1's d orbitals hold 7.91 electrons, and dxy + dx²−y² − (dxz + dyz)/2 − dz² is −0.01, with z along the axis of Vzz; Ir2's d orbitals hold 7.95 electrons, and dxy + dx²−y² − (dxz + dyz)/2 − dz² is −0.05, with z along the axis of Vzz; Ir3's d orbitals hold 7.90 electrons, and dxy + dx²−y² − (dxz + dyz)/2 − dz² is −0.01, with z along the axis of Vzz. These counts move charge from anions to cations, so they compare only between sites with like neighbours, and to about 0.03 electron. A positive imbalance makes Vzz more positive, but uneven p orbitals, which aren't counted, often outweigh it.", "The isomer shift is against Ir metal, from the density at the nucleus by a straight line that is fitted to the measured shifts of 7 sites. So few sites make the known error itself unsure, and five of them are complex ions, which we calculated in salts of our own choice."]}, "run_times": {"this_property": ["r²SCAN single point with electric field gradients (10 atoms, 2,352 k-points): 59 s on 4 vCPUs (Intel Xeon).", "r²SCAN single point with electric field gradients on a coarser k-mesh as a check (10 atoms, 1,296 k-points): 70 s on 4 vCPUs (Intel Xeon).", "r²SCAN single point (10 atoms, 576 k-points): 29 s on 4 vCPUs (AMD EPYC).", "Together these used 11 vCPU-minutes."]}}